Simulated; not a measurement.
{"formula": "PtSe", "space_group": "P4_2/mmc", "property": "surface energy and band edges", "of": {"face": "(1 0 1)", "termination": "Se, with 2 Pt at 0.80 Å beneath it as cut"}, "method": {"name": "r²SCAN on a slab, with HSE06 for the band edges that are marked so", "program": "dft", "known_error": "In our tests on ten faces, ionisation energies were on average 0.4 eV off in HSE06 and 0.8 in r²SCAN, and up to 1.1 and 1.7 too low (MgO), and seven faces' affinities 0.3 and 0.4 eV off on average, and up to 0.9 and 1.2; the surface energy is untested."}, "notes": ["The band edges given are the crystal's own.", "The surface stress is rough: in our test on one face of a metal, it went from 0.8 to 1.9 N/m with the mesh and the thickness.", "The cut breaks 7.4 Pt–Se (2.44 Å) bonds per nm², for the two new faces together.", "The slab is bare and stoichiometric. A learned potential (PET-OMat) chose its cut and starting positions, from which r²SCAN relaxed it, with its middle held. A reconstruction may have been missed.", "The remaining notes are on the crystal's structure and ground state.", "The ground state's two gaps alone don't show whether spin–orbit coupling has inverted the bands."], "caution": "Some of these results are doubtful; see the notes after them.", "values": {"surface_energy_J_per_m2": 0.74, "ionisation_energy_eV": 5.65, "electron_affinity_eV": 5.45, "ionisation_energy_hse06_eV": 6.02, "electron_affinity_hse06_eV": 5.09, "work_function_eV": 5.38, "gap_at_face_eV": 0.0, "tensile_surface_stress_averaged_over_directions_N_per_m": -0.1, "outer_atoms_move_out_from_slab_middle_A": {"Se": -0.12}}, "structure": {"cell": {"a": 3.669, "c": 6.432}, "sites": [["Pt", "2c", 0, 0.5, 0], ["Se", "2e", 0, 0, 0.25]], "relaxed_in": "r²SCAN", "starting_structure": "a calculated one, made by putting other elements into a structure from the Materials Project or the Crystallography Open Database and relaxing it with the learned potential PET-OMat", "slab": {"atoms": 28, "thickness_A": 22.3, "surface_cell": {"a": 3.67, "b": 7.41, "gamma": 90.0}}}, "ground_state": {"method": "r²SCAN", "program": "dft", "energy_above_hull_meV_per_atom": 17, "magnetic_order": "none"}, "notes_on_the_results": {"notes": ["The face has states of its own at the Fermi level. Moments or a larger reconstruction could open a gap and lower the energy.", "HSE06 was run on a mesh that is coarse for a slab with no gap, so its band edges are less sure.", "The values leave out spin–orbit coupling, which takes the crystal's gap from 0.20 to 0.29 eV, and can move both band edges. If it inverts the bands, the real face may have states that cross the gap.", "The remaining notes are on the crystal's structure and ground state.", "In r²SCAN, a gap as narrow as this crystal's is often half the real one, or less."]}, "run_times": {"this_property": ["The learned potential PET-OMat, first guess at the structure, which DFT may not use (4 atoms): 7 s on 4 vCPUs (Intel Xeon).", "The learned potential PET-OMat, screening and relaxations of candidate slabs, 3 runs (at most 128 atoms): from 34 s (1 face) to 3.2 min (12 faces) on 16 vCPUs, summing to 4.4 min.", "r²SCAN relaxation in a fixed cell, 8 runs (cell with vacuum): from 15 s (20 atoms, 18 k-points, 6 steps) to 2.1 min (72 atoms, 20 k-points, 3 steps) on 16 vCPUs (AMD EPYC), summing to 7.3 min.", "r²SCAN single point, 7 runs: from 9 s (4 atoms, 352 k-points) to 59 s (32 atoms, 12 k-points, cell with vacuum) on 4 vCPUs (AMD EPYC), summing to 3.1 min.", "r²SCAN single point, 12 runs: from 19 s (8 atoms, 1,296 k-points) to 3.8 min (72 atoms, 48 k-points, cell with vacuum) on 16 vCPUs (AMD EPYC), summing to 16 min.", "r²SCAN single point with band energies, 3 runs (cell with vacuum): from 38 s (28 atoms, 32 k-points, bands at 26 k-points) to 4.0 min (72 atoms, 48 k-points, bands at 14 k-points) on 16 vCPUs (AMD EPYC), summing to 6.7 min.", "r²SCAN single point with band energies (4 atoms, 216 k-points, bands at 1 k-point): 5 s on 4 vCPUs (AMD EPYC).", "HSE06 single point with band energies (4 atoms, 216 k-points, bands at 3 k-points): 18 s on 16 vCPUs (AMD EPYC).", "HSE06 single point, 3 runs: from 17 s (4 atoms, 216 k-points) to 48 min (32 atoms, 12 k-points, cell with vacuum) on 16 vCPUs (AMD EPYC), summing to 54 min.", "HSE06 single point (48 atoms, 9 k-points, cell with vacuum): 59 min on 32 vCPUs (AMD EPYC).", "Together these used 55 vCPU-hours.", "These runs were for 5 cuts of its faces together."]}}